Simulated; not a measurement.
{"formula": "IF7", "space_group": "Aea2", "property": "refractive index and optical absorption", "method": {"name": "r²SCAN+rVV10 by independent particles, moved to HSE06's gap, without excitons, local fields, phonons or spin–orbit coupling", "program": "dft", "known_error": "In our tests on three crystals of molecules or rare-gas atoms the refractive index was 6 to 9% too high, partly because their relaxed cells are denser than the measured ones."}, "notes": ["If p, d or f levels of I form a band edge, spin–orbit coupling mixes them, which can brighten a weak or forbidden transition, though not one that parity forbids, and can shrink the spread between polarisations.", "The onsets rest on HSE06's gap, which is too narrow in such crystals, and leave out excitons, which lower a real edge and so take back much of that error, or reverse it. In our two tests, that gap lay 0.3 and 0.4 eV above the measured edge of absorption.", "The remaining notes are on the crystal's structure and ground state.", "In a crystal of molecules, the gap in r²SCAN+rVV10 was typically 35 to 45% narrower than by G₀W₀ in our tests."], "values": {"refractive_index_at_long_wavelengths": 1.49, "electronic_permittivity": 2.23, "refractive_index_at_589_nm": 1.51, "refractive_index_at_589_nm_by_polarisation": {"along a": 1.5, "along b": 1.5, "along c": 1.51}, "birefringence_at_long_wavelengths": 0.009, "birefringence_at_589_nm": 0.01, "abbe_number": 53, "onset_of_direct_absorption_at_1_per_μm_eV": 4.86, "onset_above_band_gap_eV": 0.61, "onset_of_direct_absorption_at_10_per_μm_eV": 5.58, "direct_absorption_at_589_nm_per_μm": 0, "efficiency_of_an_ideal_solar_cell_0.5_μm_thick_by_direct_absorption_percent": 0.0}, "structure": {"cell": {"a": 8.797, "b": 8.452, "c": 5.93}, "sites": [["I", "4a", 0, 0, 0], ["F", "4a", 0, 0, 0.3152], ["F", "8b", 0.1004, 0.08, 0.745], ["F", "8b", 0.1044, 0.1825, 0.0907], ["F", "8b", 0.1676, 0.3736, 0.5114]], "relaxed_in": "r²SCAN+rVV10", "starting_structure": "a calculated one from the Materials Project"}, "ground_state": {"method": "r²SCAN+rVV10", "program": "dft", "energy_above_hull_meV_per_atom": 0, "magnetic_order": "none"}, "notes_on_the_results": {"notes": ["Every transition is moved up by 1.57 eV, which makes the least direct gap 4.33 eV, as in HSE06. The band gap in HSE06 is 4.24 eV, and without phonons nothing is absorbed between the two.", "The transition across r²SCAN+rVV10's least direct gap, at Γ, is forbidden or nearly so: its Kane energy 2|p|²/m is under 0.01 eV. No transition at that point up to 3.0 eV higher has a mean Kane energy of 1 eV.", "Direct absorption that is under 1 per μm, but can still matter in a thick piece, begins at the least direct gap of 4.33 eV.", "Some polarisation reaches 1 per μm at 4.81 eV, and at 5.11 eV all of them do, a spread of 0.30 eV. By axis, it is first reached at 4.81 eV along a, 4.83 eV along b and 5.11 eV along c. In between, the strongest absorption falls back to 1.2 per μm, at 4.98 eV.", "Up to 11 eV, the mean ε₂, smoothed by 0.1 eV, has peaks of 0.79 at 5.7 eV, 0.64 at 6.3 eV and 0.92 at 7.7 eV."]}, "run_times": {"this_property": ["HSE06 single point with band energies (16 atoms, 63 k-points, bands at 5 k-points): 51 s on 16 vCPUs (Intel Xeon).", "r²SCAN+rVV10 single point with independent-particle optics (16 atoms, 96 k-points, 48-point k-mesh for the optics, 114 bands, k·p interpolation between the k-points): 6.0 min on 4 vCPUs (Intel Xeon).", "r²SCAN+rVV10 single point with independent-particle optics (16 atoms, 96 k-points, 1 k-point for the optics, 26 empty bands): 63 s on 4 vCPUs (Intel Xeon).", "Together these used 42 vCPU-minutes."]}}